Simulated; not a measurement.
{"formula": "Cs2NiO2", "space_group": "I4/mmm", "property": "dielectric response", "method": {"name": "r²SCAN+U+rVV10 (U = 2.4 eV on Ni) finite displacements for the vibrations and the Born charges, by forces and Berry phases, and HSE06 perturbation theory for the electronic permittivity, at 0 K, in its magnetic order and averaged over that order's domains", "program": "dft", "known_error": "In our tests of this method on magnetic insulators in which HSE06 gave a value, most of them with a U, the electronic permittivity was typically 5% from the measured one (12 crystals, whose mean errors reached 10%), and the static one typically 7% (15, many measured at room temperature, whose mean errors reached 21%)."}, "notes": ["Perturbation theory here doesn't take r²SCAN with spin, so the electronic permittivity is HSE06's, on the same structure.", "The indices and the reflectance, at normal incidence, hold well below the gap and above the vibrations, and the polarisability is by Clausius and Mossotti's relation. A single permittivity is a mean over directions, and the single index and the reflectance follow from the mean electronic permittivity. The principal indices are listed lowest first, and the birefringence is their spread.", "Tensors have x along a and y in the plane of a and b, and a Born tensor is that of the atom at its site's listed position, with a row for each direction of the field.", "The listed frequencies are harmonic, at Γ and transverse, with each degenerate set given once. Stability away from Γ wasn't calculated.", "The remaining notes are on the crystal's structure and ground state.", "In our tests on oxides, the gap in r²SCAN with a U missed measured ones by 0.5 eV on average, and was about as often too wide as too narrow.", "r²SCAN+U+rVV10 can choose the wrong magnetic order, or give one to a crystal that really has none."], "values": {"static_permittivity": 7.31, "electronic_permittivity": 3.05, "ionic_permittivity": 4.26, "refractive_index": 1.75, "principal_refractive_indices": [1.688, 1.688, 1.856], "birefringence": 0.168, "reflectance_below_the_gap": 0.074, "electronic_polarisability_Å3_per_formula_unit": 12.3, "static_permittivity_tensor": [[7.25, 0, 0], [0, 7.25, 0], [0, 0, 7.42]], "electronic_permittivity_tensor": [[2.85, 0, 0], [0, 2.85, 0], [0, 0, 3.44]], "born_charges_e": [{"site": "Cs", "mean": 1.36, "tensor": [[1.38, 0, 0], [0, 1.38, 0], [0, 0, 1.3]]}, {"site": "Ni", "mean": 0.57, "tensor": [[-0.36, 0, 0], [0, -0.36, 0], [0, 0, 2.42]]}, {"site": "O", "mean": -1.64, "tensor": [[-1.2, 0, 0], [0, -1.2, 0], [0, 0, -2.51]]}], "infrared_active_frequencies_cm-1": [104, 106, 219, 837], "permittivity_that_each_adds": [2.32, 1.18, 0.62, 0.15], "other_optical_frequencies_cm-1": [47, 79, 125, 729], "highest_polar_longitudinal_frequency_cm-1": 891}, "structure": {"cell": {"a": 4.336, "c": 13.553}, "sites": [["Cs", "4e", 0, 0, 0.3477], ["Ni", "2a", 0, 0, 0], ["O", "4e", 0, 0, 0.1248]], "relaxed_in": "r²SCAN+U+rVV10 (U = 2.4 eV on Ni)", "starting_structure": "a calculated one from the Materials Project"}, "ground_state": {"method": "r²SCAN+U+rVV10", "program": "dft", "energy_above_hull_meV_per_atom": 0, "magnetic_order": "antiferromagnetic"}, "notes_on_the_results": {"notes": ["Of the 4.26 that the ions add to the mean permittivity, 2.32 comes from the vibration at 104 cm⁻¹ (kinetic energy 54% Ni, 25% Cs and 20% O), 1.18 from that at 106 cm⁻¹ (48% Ni, 26% O and 25% Cs) and 0.62 from that at 219 cm⁻¹ (71% O and 29% Ni). The polar vibrations' mean frequency, weighted by what each adds and taken over inverse squares, is 113 cm⁻¹.", "The lowest optical vibration's kinetic energy is 87% Cs and 13% O, and the highest one's 65% O and 35% Ni.", "The structure's symmetry forbids piezoelectricity.", "For comparison, the crystal was relaxed again and calculated wholly in PBEsol, with a U of 6.2 eV on Ni, without dispersion forces. Its volume there is 0.2% smaller. Its gap on the k-mesh is then 2.58 eV. That gives a mean electronic permittivity of 3.32 and a static one of 8.99, with the lowest vibration at 46 cm⁻¹. That relaxation, and any run in PBEsol with phonons or Berry phases, count in this record's times, but not in its values."]}, "run_times": {"this_property": ["r²SCAN+U+rVV10 finite-difference Γ-point phonons with their ground state (10 atoms, 60 k-points, spin-polarised): 1.8 min on 16 vCPUs (AMD EPYC).", "r²SCAN+U+rVV10 single point with Berry-phase polarisation, 11 runs (10 atoms, 196 k-points, spin-polarised): 12 to 42 s each on 16 vCPUs (AMD EPYC), summing to 5.5 min.", "HSE06 single point (10 atoms, 24 k-points, spin-polarised): 14 s on 16 vCPUs (AMD EPYC).", "HSE06 DFPT permittivity and Born charges with their ground state (10 atoms, 24 k-points, further k-points of its own for the field's response, spin-polarised): 3.1 min on 32 vCPUs (Intel Xeon).", "PBEsol+U single point, 2 runs (10 atoms, spin-polarised): 10 s (36 k-points) and 20 s (144 k-points) on 4 vCPUs (AMD EPYC).", "PBEsol+U relaxation (10 atoms, 36 k-points, spin-polarised, 5 steps): 16 s on 4 vCPUs (AMD EPYC).", "PBEsol+U single point with band energies, 2 runs (10 atoms, 144 k-points, spin-polarised): 12 s (bands at 54 k-points) and 16 s (bands at 99 k-points) on 16 vCPUs (AMD EPYC).", "PBEsol+U DFPT Γ-point phonons, permittivity and Born charges with their ground state (10 atoms, 80 k-points, further k-points of its own for the field's response, spin-polarised): 52 s on 16 vCPUs (AMD EPYC).", "Together these used 4.1 vCPU-hours."]}}